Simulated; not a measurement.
{"film": "amorphous Y₂O₃", "guest": "Na", "method": "Plane-wave PAW DFT in our DFT code, at Γ, in fixed periodic cells with one added atom of the guest. Many starts were proposed by a learned potential, and r²SCAN found every structure here, with a cutoff of 330 eV, coarse grids and a held total spin. Energies are single points at those structures, with a free spin and the program's search for lower electronic states, in r²SCAN, r²SCAN+rVV10 and PBEsol at 570 eV, and in HSE06 and DD-PBE0 at 510 eV. (The cutoffs are smooth, and the program's warnings quote their upper ends, 10% higher.) Another method may prefer another site, spin or path than r²SCAN's. DD-PBE0 is PBE0 with 1/ε∞ of exact exchange, here 0.26. A full shell with a wide gap was tested for a magnetic state only in r²SCAN. There is no spin–orbit coupling, and no thermal or zero-point term. A cell's highest filled and lowest empty Kohn–Sham levels are given where they lie at the guest, shifted for its images, which can put them outside the gap.", "cells": "The film is modelled by 6 periodic cells, with no surface, which were chosen from 12 for a low energy and a wide gap. First the learned potential PET-MAD-S 1.6 quenched them from the melt at a median rate of about 600 K/ps, with springs to keep hot anions from pairing. r²SCAN, in an earlier build of our DFT code, then aged each by keeping whichever of over 100 local disturbances lowered it, and r²SCAN+rVV10 relaxed it to zero stress. This record uses 1 of them. Cell 1 is left out, as its film partly crystallised during the searches.", "check_against_measurements": "We found no measured energy of solution or charge level to check these against. Ten ions' bonds in silica, two silicate glasses and As₂Se₃ were a mean of 3.7% from those in X-ray absorption, and mostly too long, which missed our mark of 3%. The measured ions have compensating charges nearby, which these lack, and six are in a glass of another composition.", "known_errors": "Cells scatter by a median 0.14 eV, and in 10 trials another seed's first search moved the stablest energy by a mean of 0.15 eV (each about 6% of a typical one), and at worst by 0.65 eV. In cells four times as large, 9 energies at charge +1 moved by a mean of 0.02 eV (about 1%), 16 at +2 by 0.10 eV (2%), and 10 at higher charges by 0.25 eV (5%), and at worst by 0.53 eV. About a tenth of charged sites have a potential that is centred away from the guest, and can be further off. VASP's r²SCAN, at the same structures, differed from 21 energies of solution by a mean of 0.04 eV (1.5%). A search twice as hard found a site over 0.1 eV lower for 16 of 81 charges, and ended that much higher for 3. Real films have rarer and deeper sites, and other defects, than a few small cells do, and their density may differ.", "film_alone": {"atoms_in_a_cell": {"O": 63, "Y": 42}, "density_g_per_cm3": 5.19, "r²SCAN_permittivity_at_Γ_as_a_median_of_three_cells": {"static": 17.87, "optical": 3.85}, "gap_at_Γ_eV": {"r²SCAN": 4.22, "r²SCAN+rVV10": 4.15, "PBEsol": 3.64, "HSE06": 5.21, "DD-PBE0": 6.03}}, "definitions": "An energy of solution is that of moving one atom from its own crystal (bcc Na, relaxed in each semilocal method on a dense mesh), or from the vacuum, to the lowest site found in a cell. Any electrons go to or from the middle of that method's gap. A real contact sets another Fermi level, and each eV higher adds the charge × 1 eV, so a negative energy needn't mean that the metal dissolves. A charge is the whole cell's, and needn't be the guest's oxidation state. Its images are corrected by Kumagai and Oba's scheme. Charges from 0 to +1 were tried. A learned potential relaxed over 100 starts in a cell, in its voids and its bonds, and at each charge r²SCAN relaxed the lowest few and some others. The guest replaces no atom, so a slow reaction with the film could end lower. A charge has values only if r²SCAN leaves no loose electron, hole or spin in the film in at least half of the cells, though the film's own bonds may take up or give a pair of electrons. A level under 0 or over the gap lies in a band. Two of the film's atoms count as bonded up to 0.33 Å over their covalent radii's sum, unless both are Si, Ge, B or P and they share two or more N, O or C neighbours. A bond is listed as broken or made only if their distance also changes by over 0.5 Å, and a metal's contacts with metals, Si or Ge aren't listed.", "stablest_charge_at_mid-gap": {"r²SCAN": "+1", "r²SCAN+rVV10": "+1", "PBEsol": "+1", "HSE06": "+1", "DD-PBE0": "+1"}, "its_mean_energy_of_solution_eV": {"from_its_crystal": {"r²SCAN": -1.22, "r²SCAN+rVV10": -1.35, "PBEsol": -1.31}, "from_the_free_atom": {"r²SCAN": -2.29, "r²SCAN+rVV10": -2.49, "PBEsol": -2.46, "HSE06": -2.42, "DD-PBE0": -2.46}}, "references'_moments_μB": {"the_free_atom": 1.0}, "methods_agree_on": {"the_sign_from_its_crystal": true, "the_sign_from_the_free_atom": true}, "by_charge": {"+1": {"mean_from_its_crystal_eV": {"r²SCAN": -1.22, "r²SCAN+rVV10": -1.35, "PBEsol": -1.31}, "mean_from_the_free_atom_eV": {"r²SCAN": -2.29, "r²SCAN+rVV10": -2.49, "PBEsol": -2.46, "HSE06": -2.42, "DD-PBE0": -2.46}, "r²SCAN_lowest_sites": {"cell 2": {"from_its_crystal_eV": -1.22, "charge_correction_in_that_eV": 0.1, "film's_bonds_changed": {"broken": {"Y–O": 3}, "made": {"Y–O": 3}}, "neighbours_Å": "O 2.19, O 2.23, O 2.44, O 2.44, O 2.47", "guest's_Bader_charge_e": 0.85, "cell's_moment_μB": 0, "atoms_within_3.6_Å_of_the_guest_xyz": "O -1.48 0.64 1.48; O 1.65 -0.79 -1.27; O -0.49 1.60 -1.77; O 1.92 -0.07 1.51; O -1.58 -1.49 -1.17; Y 0.31 1.58 2.38; O 1.38 2.61 0.76; Y 0.33 -2.45 -1.90; Y -2.16 0.39 -2.24; Y 1.21 0.59 -2.93; Y 2.89 -1.74 0.30; Y 3.16 1.49 0.00"}}}}, "charges_with_no_value": {"0": "In r²SCAN an electron lies in the film, away from the guest, in most or all of the cells."}, "doubts": ["Some of these results are doubtful; see the notes after them."], "notes_on_the_results": {"doubts": ["At charge +1 in cell 2, the film ends 0.11 eV lower in r²SCAN once the guest is taken out again, and that gain isn't counted."]}, "run_times": ["the guest's starting places, by geometry alone: 7 s on 4 vCPUs (Intel Xeon).", "relaxations with a learned potential, and not DFT, 4 runs (106 atoms): 4 to 10 s each on one shared H100.", "relaxations at each charge, in r²SCAN at the searches' cutoff, in our DFT code (106 atoms): 637 s on 8 vCPUs (AMD EPYC).", "single points in r²SCAN, then r²SCAN+rVV10, then PBEsol, with the search for lower states, in our DFT code, 2 runs (105 to 106 atoms): 113 to 120 s each on 8 vCPUs (AMD EPYC).", "single points in HSE06, then DD-PBE0, with the search for lower states, in our DFT code (105 atoms): 14 s on one H200.", "relaxations of the film with the guest taken out, in r²SCAN at the searches' cutoff, in our DFT code (105 atoms): 154 s on 4 vCPUs (Intel Xeon).", "single points in r²SCAN, with the search for lower states, in our DFT code (105 atoms): 92 s on 8 vCPUs (Intel Xeon).", "single points in HSE06, then DD-PBE0, with the search for lower states, in our DFT code (106 atoms): 15 s on one H100.", "the free atom in r²SCAN, in our DFT code (1 atoms): 24 s on 8 vCPUs (AMD EPYC).", "the free atom in r²SCAN+rVV10, in our DFT code (1 atoms): 30 s on 8 vCPUs (AMD EPYC).", "the free atom in PBEsol, in our DFT code (1 atoms): 10 s on 8 vCPUs (AMD EPYC).", "the free atom in HSE06, in our DFT code (1 atoms): 23 s on 8 vCPUs (AMD EPYC).", "the free atom in DD-PBE0, in our DFT code (1 atoms): 44 s on 8 vCPUs (AMD EPYC).", "the guest's own crystal, relaxed in r²SCAN, in our DFT code (1 atoms): 10 s on 8 vCPUs (AMD EPYC).", "the guest's own crystal, relaxed in r²SCAN+rVV10, in our DFT code (1 atoms): 10 s on 8 vCPUs (AMD EPYC).", "the guest's own crystal, relaxed in PBEsol, in our DFT code (1 atoms): 8 s on 8 vCPUs (AMD EPYC)."]}